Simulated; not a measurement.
{"formula": "CsSmS2", "space_group": "R-3m", "property": "electric field gradients and quadrupole couplings", "method": {"name": "r²SCAN+rVV10", "program": "our DFT code", "known_error": "In our tests on 74 crystals, 83 quadrupole couplings of various elements lay typically 10% from the measured ones, and within 25% four times in five, though small ones can be far off."}, "notes": ["The gradients are for atoms at rest. Vzz is the tensor's principal value of largest size. A coupling is the size of eQVzz/h, for the isotope's tabulated quadrupole moment Q (Stone, IAEA, INDC(NDS)-0833, 2021).", "Any hyperfine field from the 4f moments of Sm is left out.", "The remaining notes are on the crystal's structure and ground state.", "Sm is calculated as trivalent, with its 4f electrons held in the core, so their moment and levels are left out. Its PAW file is pslibrary's, regenerated with an added f projector that was set by agreement with VASP.", "Sm's empty 4f level may really lie below the conduction band, and narrow the gap.", "The gap in r²SCAN+rVV10 is usually too narrow, unless a real 4f level lies inside it."], "values": {"sites": {"Cs": {"Vzz_1e21_V_per_m2": -16.3, "asymmetry": 0.0, "isotope": "133Cs", "quadrupole_coupling_size_MHz": 1.35, "highest_NQR_line_MHz": 0.289}, "Sm": {"Vzz_1e21_V_per_m2": null}, "S": {"Vzz_1e21_V_per_m2": -0.09, "asymmetry": 0.0, "Vzz_axis": "along c", "isotope": "33S", "quadrupole_coupling_size_MHz": 0.152, "highest_NQR_line_MHz": 0.076}}}, "structure": {"cell": {"a": 4.146, "c": 24.129}, "sites": [["Cs", "3a", 0, 0, 0], ["Sm", "3b", 0, 0, 0.5], ["S", "6c", 0, 0, 0.2288]], "relaxed_in": "r²SCAN+rVV10", "starting_structure": "a calculated one from the Materials Project"}, "ground_state": {"method": "r²SCAN+rVV10", "program": "our DFT code", "energy_above_hull_meV_per_atom": 0, "magnetic_order_without_4f_moments": "none"}, "notes_on_the_results": {"notes": ["In 10²¹ V/m², Vzz comes out as +4.83 (asymmetry 0.00) at Sm. That isn't given as a value, since the 4f electrons are frozen as a round shell, which leaves out their own gradient.", "By Löwdin's projections, S's p orbital along the axis of Vzz holds 1.59 electrons, and the two across it 1.60 each on average. These counts move charge from anions to cations, so they compare only between sites with like neighbours, and to about 0.03 electron. In our tests an imbalance of under 0.2 electron followed the gradient poorly."]}, "run_times": {"this_property": ["Our DFT code, r²SCAN+rVV10 single point with electric field gradients (4 atoms, 392 k-points): 7 s on 4 vCPUs (AMD EPYC).", "Our DFT code, r²SCAN+rVV10 single point (4 atoms, 392 k-points): 9 s on 4 vCPUs (AMD EPYC).", "Together these used 64 vCPU-seconds."]}}